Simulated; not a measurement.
{"formula": "Ba2LaUS6", "space_group": "P2_1/c", "property": "electric field gradients and quadrupole couplings", "method": {"name": "r²SCAN+rVV10", "program": "dft", "known_error": "In our tests on 74 crystals, none a known magnet or with a U, 83 quadrupole couplings lay typically 10% from the measured ones, but small ones can be far off, and in four salts with nearly degenerate d orbitals Fe's Mössbauer splittings were mostly 1.6 to 3 times too large."}, "notes": ["The gradients are for atoms at rest. Vzz is the tensor's principal value of largest size. A coupling is the size of eQVzz/h, for the isotope's tabulated quadrupole moment Q (Stone, IAEA, INDC(NDS)-0833, 2021). A site's number counts its element's sites in the structure's order.", "Spin–orbit coupling is left out, which can move the gradients at and beside U. In our tests it moved some heavy elements' by next to nothing, and Bi's in Bi₂Se₃ by over half.", "The gradients are those of the magnetic state, whose order, uneven filling of the orbitals or slight distortion can give a site a gradient or an asymmetry that the structure's symmetry forbids. Where it makes a site's atoms differ, the largest is given. An NQR line leaves out the hyperfine field of that order, which would split it.", "The remaining notes are on the crystal's structure and ground state.", "A partly filled 5f shell has several states in r²SCAN, and a calculation can end in one that is up to 0.1 eV per atom above the lowest, with another gap and another ranking of the magnetic orders.", "The ground state's moments on uranium are the spins alone, without the orbital moments that spin–orbit coupling brings. The real moments on uranium, and their order, may be quite different, or they may vanish.", "r²SCAN puts the filled 5f levels of uranium too high and the empty ones too low, so the real gap may be much wider than r²SCAN's.", "With spin–orbit coupling a gap in r²SCAN+rVV10 is usually too narrow, so it needn't be nearer the real one than the gap without.", "r²SCAN+rVV10 can choose the wrong magnetic order, or give one to a crystal that really has none."], "caution": "Some of these results are doubtful; see the notes after them.", "structure": {"cell": {"a": 7.246, "b": 7.596, "c": 12.686, "beta": 124.65}, "sites": [["Ba", "4e", 0.2698, 0.0673, 0.7499], ["La", "2a", 0, 0, 0], ["U", "2d", 0.5, 0, 0.5], ["S", "4e", 0.1626, 0.0284, 0.2613], ["S", "4e", 0.2578, 0.6889, 0.0495], ["S", "4e", 0.3683, 0.2112, 0.0535]], "relaxed_in": "r²SCAN+rVV10", "starting_structure": "a calculated one from the Alexandria database"}, "values": {"sites": {"Ba": {"Vzz_1e21_V_per_m2": -5.03, "asymmetry": 0.2, "isotope": "137Ba", "quadrupole_coupling_size_MHz": 28.7, "highest_NQR_line_MHz": 14.5}, "La": {"Vzz_1e21_V_per_m2": -1.76, "asymmetry": 0.86, "Vzz_axis": "at 34° to its shortest bond (to S)", "isotope": "139La", "quadrupole_coupling_size_MHz": 8.77, "highest_NQR_line_MHz": 1.73}, "U": {"Vzz_1e21_V_per_m2": null}, "S1": {"Vzz_1e21_V_per_m2": -0.7, "asymmetry": 0.64, "isotope": "33S", "quadrupole_coupling_size_MHz": 1.17, "highest_NQR_line_MHz": 0.623}, "S2": {"Vzz_1e21_V_per_m2": 1.48, "asymmetry": 0.42, "isotope": "33S", "quadrupole_coupling_size_MHz": 2.49, "highest_NQR_line_MHz": 1.28}, "S3": {"Vzz_1e21_V_per_m2": -1.69, "asymmetry": 0.77, "isotope": "33S", "quadrupole_coupling_size_MHz": 2.84, "highest_NQR_line_MHz": 1.56}}}, "ground_state": {"method": "r²SCAN+rVV10", "program": "dft", "energy_above_hull_meV_per_atom": 0, "magnetic_order": "antiferromagnetic"}, "notes_on_the_results": {"notes": ["In 10²¹ V/m², Vzz comes out as −3.84 (asymmetry 0.86) at U. That isn't given as a value, since the f shell may be partly filled, and this calculation can't be relied on for which of its orbitals are filled.", "Where the asymmetry is near 1, Vzz's sign and axis say little.", "The remaining notes are on the crystal's structure and ground state.", "The spins lie 7.2 Å or more apart and hardly couple, so they would be paramagnetic at all but the lowest temperatures.", "The ground state's band edges weren't searched for again with spin–orbit coupling, so its gap with that may be too wide."]}, "run_times": {"this_property": ["r²SCAN+rVV10 single point with electric field gradients (40 atoms, 36 k-points, spin-polarised): 97 s on 16 vCPUs (Intel Xeon)."]}}